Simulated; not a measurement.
{"formula": "Sr2FeH6", "space_group": "Fm-3m", "property": "Seebeck coefficient against doping and temperature", "of": {"carriers": "electrons"}, "method": {"name": "Boltzmann equation at a constant relaxation time, on HSE06's bands with spin–orbit coupling, as our own script fitted them to its levels and r²SCAN's", "program": "The DFT code and BoltzTraP2 26.3.1", "known_error": "In our only tests with gaps over 1 eV in r²SCAN, on three oxides and TiCoSb, whose gaps reach 2.2 eV, it fell short of all 14 measured coefficients, typically by a third."}, "notes": ["BoltzTraP2 interpolated the bands from 72 k-points that symmetry leaves distinct, and misses further points near the edges by about 1 meV.", "Each mass is that of one parabolic band with as many electrons and the same conductivity or Seebeck coefficient.", "While one sign of carrier conducts, the coefficient depends on how the relaxation time changes with energy, and not on its length. The second set of values has scattering in proportion to the density of states, which in doped crystals missed measurements by more, nearly always falling short, and sometimes had the wrong sign.", "Doping only moves the Fermi level in the static crystal's bands, which is crude at 10²¹ per cm³. Phonon drag and polarons are left out, and whether the crystal can be so doped or so heated isn't calculated.", "The remaining notes are on the crystal's structure and ground state.", "The gap in r²SCAN is typically 20 to 30% too narrow, by our tests."], "caution": "Some of these results are doubtful; see the notes after them.", "structure": {"cell": {"a": 7.403}, "sites": [["Sr", "8c", 0.25, 0.25, 0.25], ["Fe", "4a", 0, 0, 0], ["H", "24e", 0.218, 0, 0]], "relaxed_in": "r²SCAN", "starting_structure": "a calculated one from the Materials Project"}, "values": {"net_doping_per_cm3": [1e+18, 1e+19, 1e+20, 1e+21], "seebeck_coefficient_microvolt_per_K": {"300 K": [-650, -452, -259, -101], "600 K": [-744, -546, -349, -165], "900 K": [-790, -591, -394, -200]}, "seebeck_coefficient_with_scattering_by_density_of_states_microvolt_per_K": {"300 K": [-590, -393, -203, -60], "600 K": [-694, -496, -301, -135], "900 K": [-760, -562, -366, -188]}, "conductivity_over_relaxation_time_1e18_per_ohm_m_s": {"300 K": [0.02, 0.2, 1.9, 18], "600 K": [0.018, 0.18, 1.8, 17], "900 K": [0.017, 0.17, 1.7, 16]}, "fermi_level_above_the_conduction_band_bottom_eV": {"300 K": [-0.13, -0.07, 0.0, 0.1], "600 K": [-0.32, -0.2, -0.08, 0.07], "900 K": [-0.53, -0.35, -0.17, 0.04]}, "conductivity_mass_in_electron_masses": {"300 K": [1.4, 1.4, 1.4, 1.6], "600 K": [1.6, 1.6, 1.6, 1.6], "900 K": [1.7, 1.7, 1.7, 1.7]}, "seebeck_mass_in_electron_masses": {"300 K": [3.4, 3.4, 3.4, 3.7], "600 K": [3.5, 3.5, 3.5, 3.5], "900 K": [3.3, 3.3, 3.3, 3.2]}, "highest_power_factor_over_relaxation_time_1e10_W_per_m_K2_s": {"300 K": 19, "600 K": 47, "900 K": 66}, "doping_at_that_power_factor_per_cm3": {"300 K": 7e+20, "600 K": 1e+21, "900 K": 1e+21}, "seebeck_coefficient_at_that_power_factor_microvolt_per_K": {"300 K": -120, "600 K": -165, "900 K": -200}, "gap_of_these_bands_eV": 3.68}, "ground_state": {"method": "r²SCAN", "program": "dft", "energy_above_hull_meV_per_atom": 0, "magnetic_order": "none"}, "notes_on_the_results": {"notes": ["The bands are r²SCAN's, corrected by a fit to HSE06's own levels at 76 k-points. Near the edges the fit misses a point that is left out of it by about 9 meV, on average.", "The bands have a gap of 3.68 eV, against a gap of 1.83 eV in r²SCAN with spin–orbit coupling.", "Within 0.3 eV of their bottom, the conduction bands have minima at X (3 valleys). Valleys with a barrier of under 15 meV between them count as one.", "The highest power factor is sought among the dopings of 10¹⁷ to 10²¹ per cm³ that give the coefficient the carriers' own sign, and leave the Fermi level within 0.5 eV of the gap. At 600 and 900 K it is still rising at one of those limits."]}, "run_times": {"this_property": ["r²SCAN+SOC single point with band energies, 4 runs (9 atoms, 5×5×5 k-mesh): from 11 s (bands at 6 k-points) to 15 s (bands at 20 k-points) on 4 vCPUs (Intel Xeon), summing to 50 s.", "r²SCAN+SOC single point with band energies (9 atoms, 5×5×5 k-mesh, bands at 70 k-points): 11 s on 16 vCPUs (Intel Xeon).", "Gaussian-process model of a hybrid's correction to the bands, 4 runs: 1 to 2 s each on 4 vCPUs (AMD EPYC), summing to 6 s.", "HSE06+SOC single point with band energies, 3 runs (9 atoms, 4×4×4 k-mesh, light settings): from 40 s (bands at 20 k-points) to 59 s (bands at 28 k-points) on 16 vCPUs (Intel Xeon), summing to 2.3 min.", "BoltzTraP2, band interpolation and Boltzmann transport (9 atoms, 4 bands, 72 irreducible k-points): 5 s on 4 vCPUs (AMD EPYC).", "BoltzTraP2, band interpolation and search for valleys (9 atoms, 4 bands, 72 irreducible k-points): 3 s on 4 vCPUs (AMD EPYC).", "Together these used 44 vCPU-minutes."]}}